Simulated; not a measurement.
{"formula": "SrRhP", "space_group": "P2_13", "property": "optical response and colour of a metal", "method": {"name": "r²SCAN", "program": "dft", "known_error": "In our tests on 21 metals, its reflectance near 633 nm missed the measured one by 4 percentage points in the median, but by 19 to 28 in copper, TiN and AuAl₂, and in an earlier test by 38 in VN."}, "notes": ["The spectrum is that of independent particles, without local fields or spin–orbit coupling. The free electrons' damping isn't calculated, but taken as 0.1 eV. The transitions between bands are smeared by 0.1 eV, and their lifetimes, which would smooth peaks and dips, are left out.", "A reflectance is a flat surface's at normal incidence, and the colour is that of its mirror reflection in daylight. They and ε are means over polarisations. The film is free-standing and has that mean ε, and the sunlight is AM1.5G. The sphere is far smaller than the wavelength, and a value for a range is a mean over photon energy. The dip is the lowest clear local minimum from 390 to 750 nm, and its place is only rough.", "The lowest plasmon is taken as the first energy at which ε₁ rises through zero with an ε₂ under 2, or under 5 if that zero is sharp. The strongest peak of energy loss can lie far higher. Over 8 eV ε₁ often grazes zero, so the plasmon can be many eV wide, and another zero could have counted. Its energy hasn't been tested against measurement."], "structure": {"cell": {"a": 6.333}, "sites": [["Sr", "4a", 0.1212, 0.1212, 0.1212], ["Rh", "4a", 0.4073, 0.4073, 0.4073], ["P", "4a", 0.8375, 0.8375, 0.8375]], "relaxed_in": "r²SCAN", "starting_structure": "a calculated one, made by putting other elements into a structure from the Materials Project or the Crystallography Open Database and relaxing it with the learned potential PET-OMat"}, "values": {"unscreened_plasma_energy_of_free_electrons_eV": 2.42, "lowest_plasmon_eV": 13.93, "interband_onset_eV": null, "reflectance_percent": {"450 nm": 46, "550 nm": 50, "633 nm": 48, "650 nm": 47}, "permittivity_at_633_nm": {"ε1": 3.6, "ε2": 17}, "dip_in_reflectance": {"wavelength_nm": 470, "reflectance_percent": 43}, "interband_ε2": {"0.5 eV": 34, "0.75 eV": 31, "1 eV": 32, "1.25 eV": 24, "1.5 eV": 16, "2 eV": 17, "3 eV": 11, "5 eV": 5.9}, "colour_CIELAB": {"L*": 75, "a*": -3, "b*": 3, "C*": 4}, "sunlight_absorbed_by_an_opaque_piece_percent": 49, "daylight_through_a_10_nm_film_percent": 28, "absorption_of_a_small_sphere_in_water_um2_per_um3": {"400 to 700 nm": 18, "700 to 1350 nm": 6.8}, "mean_interband_ε2_from_800_to_2500_nm": 27}, "ground_state": {"method": "r²SCAN", "program": "dft", "energy_above_hull_meV_per_atom": 0, "magnetic_order": "none"}, "notes_on_the_results": {"notes": ["The mean ε₁ first rises through zero at 0.32 eV, but with an ε₂ of 37 that is too damped to count as a plasmon. The lowest zero that is sharp, or has little loss, is the plasmon at 13.93 eV.", "Up to 8 eV, the mean ε₂ of the transitions between bands has local peaks of 33 at 0.9 eV and 5.9 at 5.0 eV. It is already over 1 at 0.3 eV, the lowest energy that is looked at, so no onset is given. A clear window, in which it stays under 1 just above the plasmon, is looked for only where the plasmon lies under 5 eV.", "Between 0.5 and 5 eV, a small sphere of it in water absorbs with its most prominent peak at 3.48 eV, where its cross-section for each volume is 69 μm² per μm³ and ε is −2.3 + 5.1i. The sphere's plasmon needs ε₁ near −3.5 and a small ε₂."]}, "run_times": {"this_property": ["r²SCAN single point with independent-particle optics (12 atoms, 250 k-points, 178 bands, k·p interpolation between the k-points): 80 s on 4 vCPUs (AMD EPYC)."]}}